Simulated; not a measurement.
{"formula": "La3WN5", "space_group": "I4/mcm", "property": "spin–orbit splittings at the band edges", "method": {"name": "r²SCAN with spin–orbit coupling", "program": "dft", "known_error": "In our tests on 11 semiconductors with no atom heavier than tellurium, r²SCAN's split-off energies were typically 5% under the measured ones (in Carrier and Wei, arXiv:cond-mat/0403409), while its gaps are usually too narrow, and its spin splittings have had only one test against measurement (Sakano et al., arXiv:1205.3005)."}, "notes": ["The bands, and so the gap, were made self-consistent with spin–orbit coupling, with no atom moved.", "The crystal has an inversion, which with time reversal keeps every level twofold, so no band's spins are split.", "Coordinates of k are in the reciprocal axes of the conventional cell."], "caution": "Some of these results are doubtful; see the notes after them.", "structure": {"cell": {"a": 6.953, "c": 11.781}, "sites": [["La", "4a", 0, 0, 0.25], ["La", "8h", 0.1793, 0.6793, 0], ["W", "4b", 0, 0.5, 0.25], ["N", "4c", 0, 0, 0], ["N", "16l", 0.1493, 0.6493, 0.3462]], "relaxed_in": "r²SCAN", "starting_structure": "a calculated one from the Open Quantum Materials Database"}, "values": {"r²SCAN_gap_without_the_coupling_eV": 1.08, "r²SCAN_gap_with_the_coupling_eV": 1.04, "valence_top_at": "zone-boundary point k = (0, 0, 1)", "conduction_bottom_at": "near k = (0, 0, 0.62)", "valence_spin_splitting_meV": 0, "valence_spin_splitting_coefficient_α_eV_Å": 0, "conduction_spin_splitting_meV": 0, "conduction_spin_splitting_coefficient_α_eV_Å": 0}, "ground_state": {"method": "r²SCAN", "program": "dft", "energy_above_hull_meV_per_atom": 26, "magnetic_order": "none"}, "notes_on_the_results": {"notes": ["Without the coupling, the valence edge at the zone-boundary point k = (0, 0, 1) has three levels within 254 meV. With it, the second pair of levels there lies 64 meV lower than the first, and the third 285 meV lower. The closest fit to one threefold level has a split-off energy of 83 meV, with the reverse of the coupling's sign in p orbitals. That doesn't count as a value, since unrelated levels can fit an energy so far under their spread by chance.", "Without the coupling, the conduction edge isn't a threefold level that lies clear of the other bands, so it gets no split-off energy.", "The remaining notes are on the crystal's structure and ground state.", "The crystal lies 26 meV per atom above another structure of this formula, one from our own calculations in space group P6_3mc.", "At its size, the gap in r²SCAN is typically 20 to 40% too narrow, by our tests, and can be under half the real one."]}, "run_times": {"this_property": ["r²SCAN+SOC single point with band energies (18 atoms, 32 k-points, with a search for the band edges over many further k-points): 19 s on 16 vCPUs (AMD EPYC)."]}}